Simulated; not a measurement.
{"formula": "HgGa2Se2", "space_group": "R-3m", "property": "large polarons", "method": {"name": "r²SCAN+rVV10, by Fröhlich's model and Feynman's solution of it, from the band masses, the Born charges and the vibrations at Γ, with the response to a field in r²SCAN", "program": "dft", "known_error": "In our tests on six simple semiconductors and halides, the electrons' coupling lay within 20% of the value that follows from measurements in five (listed by Devreese, arXiv:cond-mat/0004497) and was half of it in CuCl (whose measured phonon we took from memory), and holes, edges of d or f bands and compounds of Pb, Bi or Po weren't tested."}, "notes": ["Spin–orbit coupling is left out. Where the edge is made of the p, d or f levels of Hg or Se, it can change a mass severalfold, and the other values change with the mass.", "Masses are in electron masses, at the polar phonons' energy from each band edge, and α is the Fröhlich coupling. The model leaves out short-range forces, which can trap a carrier whatever its α.", "Here k is in the reciprocal vectors of the cell that is given.", "The remaining notes are on the crystal's structure and ground state.", "The gap in r²SCAN+rVV10 is typically 20 to 30% too narrow, by our tests."], "caution": "Some of these results are doubtful; see the notes after them.", "structure": {"cell": {"a": 3.741, "c": 32.622}, "sites": [["Hg", "3a", 0, 0, 0], ["Ga", "6c", 0, 0, 0.4628], ["Se", "6c", 0, 0, 0.2396]], "relaxed_in": "r²SCAN+rVV10", "starting_structure": "a calculated one from the Alexandria database"}, "values": {"electron_frohlich_coupling": null, "electron_polaron_binding_meV": null, "electron_polaron_mass_m_e": null, "hole_frohlich_coupling": 0.467, "hole_polaron_binding_meV": 14, "hole_polaron_mass_m_e": 0.37, "mean_longitudinal_polar_phonon_meV": 29}, "ground_state": {"method": "r²SCAN+rVV10", "program": "dft", "energy_above_hull_meV_per_atom": 48, "magnetic_order": "none"}, "notes_on_the_results": {"notes": ["ε∞ is 7.47 and ε₀ is 9.18, and 1/ε∞ − 1/ε₀, as a mean over directions, is 0.0241. The longitudinal polar modes that screen most lie at about 29 meV.", "Electrons, at the zone-boundary point k = (0, 0.5, 1): the conductivity mass is 0.27, and α uses ⟨√m⟩² = 0.33. Summed over the polar modes, α is 0.31, and with a mean phonon of 29 meV the length √(ħ/2mω) is 20.0 Å. The polaron is bound by 8.8 meV, and its mass is 0.29. With the band's anisotropy, the coupling is taken to add to the polaron's mass as α = 0.38 would in a round band. By direction and band, the masses run from about 0.13 to 0.78 or more, so one mass stands for them only roughly. None of these numbers for the electrons counts as a value, since in r²SCAN+rVV10 another valley at the zone-boundary point k = (0, 0.5, 1), or a flat stretch of the band, lies within 0.05 eV of their edge, and the model leaves that out.", "Holes, at Γ: the conductivity mass is 0.32, and α uses ⟨√m⟩² = 0.63. Summed over the polar modes, α is 0.47, and with a mean phonon of 29 meV the length √(ħ/2mω) is 14.4 Å. The polaron is bound by 13.6 meV, and its mass is 0.37. With the band's anisotropy, the coupling is taken to add to the polaron's mass as α = 0.80 would in a round band. By direction and band, the masses run from about 0.10 to 3.1 or more, so one mass stands for them only roughly.", "The lowest vibration at Γ, at 18 cm⁻¹, is too near zero to tell whether the crystal would distort.", "With so narrow a calculated gap, ε∞ and a light band's mass can be far off, and the polarons' values with them.", "The remaining notes are on the crystal's structure and ground state.", "The crystal's relaxation began in space group C2/m with 5 atoms in the primitive cell, and ended within 0.03 Å of the higher symmetry of space group R-3m."]}, "run_times": {"this_property": ["r²SCAN+rVV10 finite-difference Γ-point phonons with their ground state (5 atoms, 192 k-points): 68 s on 16 vCPUs (AMD EPYC).", "r²SCAN DFPT permittivity and Born charges with their ground state (5 atoms, 192 k-points, 768-point k-mesh for the field's response in a reduced basis): 4.4 min on 16 vCPUs (AMD EPYC).", "r²SCAN+rVV10 single point with band energies, 4 runs (5 atoms, 72 k-points): from 5 s (bands at 25 k-points) to 15 s (bands at 189 k-points) on 4 vCPUs (AMD EPYC), summing to 39 s.", "Together these used 91 vCPU-minutes."]}}